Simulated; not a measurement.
{"formula": "BaYCuO3", "space_group": "Cmcm", "property": "refractive index and optical absorption", "method": {"name": "r²SCAN by independent particles, moved to HSE06's gap, without excitons, local fields, phonons or spin–orbit coupling", "program": "dft", "known_error": "In our tests on 54 crystals with direct gaps over 1.2 eV, it missed the refractive index measured below the gap by 3% on average, while Abbe numbers were about a quarter too high, and absorption near the edge was often only half the measured."}, "notes": ["The remaining notes are on the crystal's structure and ground state.", "r²SCAN binds monovalent Cu in oxides too weakly against divalent Cu and the metal, by about 0.1 eV for each Cu atom in our test against measurement. So it makes Cu₂O unstable against CuO and Cu, though the real one is stable.", "r²SCAN puts Cu's and Ag's filled d levels too high, so such a compound's gap is typically 0.8 to 1.5 eV too narrow, and can close."], "structure": {"cell": {"a": 3.701, "b": 13.165, "c": 8.389}, "sites": [["Ba", "4c", 0, 0.3061, 0.25], ["Y", "4a", 0, 0, 0], ["Cu", "4c", 0, 0.606, 0.25], ["O", "4c", 0, 0.9373, 0.25], ["O", "8f", 0, 0.3902, 0.5354]], "relaxed_in": "r²SCAN", "starting_structure": "a calculated one from the Alexandria database"}, "values": {"refractive_index_at_long_wavelengths": 2.0, "electronic_permittivity": 4.0, "refractive_index_at_589_nm": 2.05, "refractive_index_at_589_nm_by_polarisation": {"along a": 2.11, "along b": 2.05, "along c": 2.0}, "birefringence_at_long_wavelengths": 0.084, "birefringence_at_589_nm": 0.103, "abbe_number": 26, "onset_of_direct_absorption_at_1_per_μm_eV": 4.56, "onset_above_band_gap_eV": 0.28, "onset_of_direct_absorption_at_10_per_μm_eV": 4.63, "direct_absorption_at_589_nm_per_μm": 0, "efficiency_of_an_ideal_solar_cell_0.5_μm_thick_by_direct_absorption_percent": 0.0}, "ground_state": {"method": "r²SCAN", "program": "dft", "energy_above_hull_meV_per_atom": 83, "magnetic_order": "none"}, "notes_on_the_results": {"notes": ["Every transition is moved up by 1.17 eV, which makes the least direct gap 4.40 eV, as in HSE06. The band gap in HSE06 is 4.28 eV, and without phonons nothing is absorbed between the two.", "The transition across r²SCAN's least direct gap, at Γ, is weak: its Kane energy 2|p|²/m is 0.02 eV, as a mean over polarisations (0.00 along a, 0.00 along b and 0.06 along c). The first transition at that point whose mean Kane energy is 1 eV or more lies 2.09 eV higher.", "The polarisations' onsets lie close together: their spread, from where one reaches 1 per μm to where all do, is 0.06 eV.", "Up to 11 eV, the mean ε₂, smoothed by 0.1 eV, has peaks of 4.3 at 5.9 eV, 5.1 at 7.8 eV and 5.2 at 8.6 eV.", "The onsets share the error of HSE06's gap. In our tests on crystals other than halides to which it gave 4 to 6 eV, HSE06 missed 14 measured band gaps by 0.4 eV on average, nearly always too narrow, and 28 edges of absorption by as much, either way."]}, "run_times": {"this_property": ["HSE06 single point with band energies (12 atoms, 45 k-points, bands at 7 k-points): 18 s on 16 vCPUs (AMD EPYC).", "r²SCAN single point with independent-particle optics (12 atoms, 96 k-points, 120 bands, k·p interpolation between the k-points): 77 s on 4 vCPUs (AMD EPYC).", "r²SCAN single point with independent-particle optics (12 atoms, 96 k-points, 1 k-point for the optics, 41 empty bands): 19 s on 4 vCPUs (AMD EPYC).", "Together these used 11 vCPU-minutes."]}}